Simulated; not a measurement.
{"step": "cyclo[C(CHCH)CCCHCHCH]* → cyclo[C(CHC)CCCHCHCH]* + H*", "face": "Mo(321)", "about": "Part of a network of reactions for the thermal atomic layer deposition of Mo on itself. The slab was cut from the crystal at rev-vdW-DF2's lattice (a = 3.149 Å), and is 8.2 Å thick, with its lowest 45% of atoms held. It has narrow (110) terraces, between close-packed steps. In rev-vdW-DF2's tests of this slab with Cl, CO and an adatom, a finer k-mesh than the energies' moved an energy of adsorption by up to 0.02 eV (0.9%), a wider cell (where the site was the same) by 0.010 eV (0.5%), and more held layers by 0.007 eV (0.4%), where the percentages are of those energies' mean size.", "method": "Plane-wave PAW DFT in our DFT code. rev-vdW-DF2 made the structures and vibrations, from starts that learned potentials proposed, and r²SCAN+rVV10, optB88-vdW and RPBE are single points on those structures. optB88-vdW is close kin to rev-vdW-DF2, so their agreement shows little, and RPBE has no dispersion, so it binds large fragments too weakly. A star marks what is adsorbed. Each fragment is alone in its cell on a clean face, where a film that grows is crowded and rough. Energies are electronic, with no zero-point energy unless they say so. The slab is Mo66, with its lowest 30 atoms held, in a cell of 1.11 nm² by 25 Å, with a dipole correction. Its k-mesh is 2×2 shifted for structures and 3×3 for energies, which are extrapolated from a Gaussian smearing of 0.2 eV. Each energy had a search for lower electronic states. rev-vdW-DF2's also tested for a magnet, and the other methods have spin only where it found one. Wavenumbers are with the slab held still, so by the reduced mass the stretch of a bond to one of its atoms is too low, by up to about half where that atom is much the lighter. Reactants and products are each at their lowest found, and apart, from runs that aren't among those timed here. Atoms count as bonded within 1.22 times the sum of their covalent radii plus 0.1 Å, and hollows of different stacking aren't told apart.", "search": "The learned potential PET-MAD began 18 scans and 40 guesses with the bonds half made, and refined the lowest, which it also tried at 24 other places. Another learned potential climbed from 32 copies of the lowest tops. DFT tried 3 of the lowest paths, and a lower one may exist. Moves between sites and conformers are taken to be faster than the step. One calculator jumped between all these structures, which is the likely cause of any warning on its trajectory's energy.", "known_errors": ["Against 15 barriers of small molecules on Ru, Rh, Ir and NiAl, derived from measurements (three are those of functionals that match molecular beams, one of them RPBE), the mean absolute error was 0.41 eV (46% of the mean size) in rev-vdW-DF2, 0.50 (55%) in r²SCAN+rVV10, 0.35 (39%) in optB88-vdW and 0.16 (18%) in RPBE. On average rev-vdW-DF2 put the 7 from the gas 0.56 eV (77%) too low, the 5 splittings on the surface 0.29 eV (31%) too low and the 3 recombinations 0.28 eV (22%) too high. In rev-vdW-DF2, 29 differences between them of over 0.2 eV (0.87 on average) were 58% off, and 86% had the right sign. So rev-vdW-DF2 missed our pass mark (0.2 eV and 25%, with differences under 50% off and 85% right in sign). RPBE met it. Trends between faces are barely tested. No measured case had a halogen, a precursor or a large ligand, or was on Mo or a silicide.", "A random 162 steps were searched again on PET-MAD alone, about three times as hard and from another seed. In rev-vdW-DF2 its top was over 0.1 eV lower (about 14% of a typical barrier) in 24, and that much higher in 11. Only 10 of the lower ones were converged saddles that lead to the products, and those were at most 0.5 eV lower.", "As a test of the program alone, VASP made r²SCAN+rVV10 single points on the same structures for 1099 steps of smaller fragments without spin. Its barriers differed from our DFT code's by a mean 0.004 eV (0.6% of their mean size), and by at most 0.03."], "outcome": "The top is a saddle that was converged on DFT's forces, with a negative curvature along its mode. DFT relaxations from its two sides gave the structures before and after it. Those could stop at 0.05 eV/Å, so either may be a shelf and no true minimum.", "top_above_the_reactants_eV": {"rev-vdW-DF2": 0.44, "r²SCAN+rVV10": 0.49, "optB88-vdW": 0.46, "RPBE": 0.47, "range": "0.05 eV, 11% of their mean size (0.05 eV without RPBE)"}, "reaction_energy_eV": {"rev-vdW-DF2": -0.5, "r²SCAN+rVV10": -0.57, "optB88-vdW": -0.52, "RPBE": -0.54, "range": "0.07 eV, 13% of their mean size (0.07 eV without RPBE)", "signs": "agree"}, "rates": {"about": "By transition-state theory, at kT/h over the highest in free energy of the top and the two sides, with no tunnelling, diffusion or count of equivalent paths. Where two fragments meet, a constant is per site, and is to be multiplied by both coverages. The adsorbate's atoms vibrate harmonically on a rigid slab, with imaginary modes and those under 50 cm⁻¹ raised to that, which understates the entropy of what is loosely bound.", "°C": [200, 300, 400], "forward": {"rev-vdW-DF2_zero_point_change_to_the_top_eV": -0.13, "rev-vdW-DF2_prefactor_over_the_top_at_300_°C_per_s": "1.4e+13", "log10_rate_constant_per_s": {"rev-vdW-DF2": [9.8, 10.4, 10.9], "r²SCAN+rVV10": [9.3, 10.0, 10.6], "optB88-vdW": [9.6, 10.3, 10.8], "RPBE": [9.5, 10.2, 10.7], "range": [0.5, 0.4, 0.3], "range_without_RPBE": [0.5, 0.4, 0.3]}}, "backward": {"rev-vdW-DF2_zero_point_change_to_the_top_eV": -0.05, "rev-vdW-DF2_prefactor_over_the_top_at_300_°C_per_s": "1.2e+13", "log10_rate_constant_per_s": {"rev-vdW-DF2": [3.5, 5.2, 6.4], "r²SCAN+rVV10": [2.3, 4.2, 5.6], "optB88-vdW": [3.0, 4.8, 6.1], "RPBE": [2.8, 4.7, 6.0], "range": [1.2, 1.0, 0.8], "range_without_RPBE": [1.2, 1.0, 0.8]}}}, "in_rev-vdW-DF2": {"apart": {"cyclo[C(CHCH)CCCHCHCH]*": "C to 3 Mo (×3); H to 1 Mo; C to 1 Mo (×4); C to 2 Mo", "cyclo[C(CHC)CCCHCHCH]*": "C to 3 Mo (×2); C to 1 Mo (×5); C to 4 Mo", "H*": "H to 2 Mo"}, "along_the_path": {"before": {"eV_against_the_top_on_the_structures_mesh": -0.45, "parting_C1–H2_Å": 1.16, "bonded": "C to 3 Mo (×3); H to 1 Mo; C to 1 Mo (×4); C to 2 Mo"}, "top": {"eV_against_the_top_on_the_structures_mesh": 0.0, "parting_C1–H2_Å": 1.68, "bonded": "C to 3 Mo (×2); H to 1 Mo; C to 1 Mo (×5); C to 4 Mo"}, "after": {"eV_against_the_top_on_the_structures_mesh": -0.87, "parting_C1–H2_Å": 2.77, "bonded": "C to 3 Mo (×3); H to 3 Mo; C to 1 Mo (×5)"}}, "at_the_top": {"bonds_to_the_slab_Å": {"C1–Mo(s)": [2.09, 2.12, 2.22], "H2–Mo(s)": [1.77], "C3–Mo(s)": [2.55], "C5–Mo(s)": [2.33], "C6–Mo(s)": [2.25, 2.25, 2.44], "C7–Mo(s)": [2.15, 2.32, 2.53, 2.68], "C8–Mo(s)": [2.32], "C10–Mo(s)": [2.38], "C12–Mo(s)": [2.41]}, "own_bonds_Å": {"C1–C3": 1.45, "C3–C5": 1.44, "C5–C6": 1.47, "C6–C7": 1.47, "C7–C8": 1.45, "C8–C10": 1.42, "C5–C12": 1.45, "C10–C12": 1.44}, "bader_charge_e": -2.55, "bader_charges_e": {"C1": -0.73, "C3": -0.16, "C5": -0.1, "C6": -0.52, "C7": -0.54, "C8": -0.15, "C10": -0.14, "C12": -0.19}, "work_function_eV": {"clean": 4.45, "with_it": 4.06}, "d_band_centre_of_the_bonded_atoms_when_clean_eV": -0.2, "largest_move_of_a_slab_atom_Å": 0.15, "wavenumbers_cm-1": "912i 127 216 218 260 271 276 307 320 389 428 443 508 516 586 606 618 716 727 760 785 818 895 968 990 1078 1103 1153 1164 1227 1279 1314 1387 1400 1695 2980 2999 3018 3086", "structure_Å": "C1 0.00 0.00 0.37; H2 -0.91 1.32 0.86; C3 -0.43 -1.06 1.25; H4 -1.18 -0.86 2.04; C5 0.51 -2.14 1.40; C6 1.69 -2.09 0.51; C7 2.53 -3.30 0.49; C8 2.47 -4.29 1.56; H9 3.36 -4.86 1.83; C10 1.26 -4.37 2.30; H11 1.14 -5.12 3.09; C12 0.24 -3.39 2.09; H13 -0.65 -3.44 2.73; Mo(s) -1.05 -0.66 -1.47; Mo(s) 1.87 -0.16 -0.63; Mo(s) -0.09 1.84 -0.62; Mo(s) -1.06 -3.23 0.06; Mo(s) 0.93 -2.59 -1.54; Mo(s) 3.85 -2.01 -0.61; Mo(s) 2.99 -4.42 -1.49; Mo(s) 0.91 -5.21 0.11"}}, "run_times": ["a search for a fragment's poses with the learned potential PET-MAD (79 atoms): 789 s on 16 vCPUs (Intel Xeon).", "a search for a step's saddles with the learned potential PET-MAD (79 atoms): 528 s on 16 vCPUs (Intel Xeon).", "rev-vdW-DF2 search for a saddle and its ends in our DFT code, with the learned potential PET-MAD choosing the steps (79 atoms): 1,421 s on 16 vCPUs (Intel Xeon).", "rev-vdW-DF2 relaxation of a slab in our DFT code (66 atoms): 29 s on 16 vCPUs (AMD EPYC).", "rev-vdW-DF2 single point on a slab in our DFT code, with a search for lower electronic states, 3 runs (66 to 79 atoms): 16 to 351 s each on 16 vCPUs (AMD EPYC).", "r²SCAN+rVV10 single point on a slab in our DFT code, with a search for lower electronic states, 2 runs (66 to 79 atoms): 117 to 205 s each on 16 vCPUs (AMD EPYC).", "optB88-vdW single point on a slab in our DFT code, with a search for lower electronic states, 2 runs (66 to 79 atoms): 36 to 60 s each on 16 vCPUs (AMD EPYC).", "RPBE single point on a slab in our DFT code, with a search for lower electronic states, 2 runs (66 to 79 atoms): 34 to 78 s each on 16 vCPUs (AMD EPYC, Intel Xeon).", "searches for saddles and their ends with a learned potential, and not DFT (79 atoms): 24 s on one shared H100.", "rev-vdW-DF2 force constants of an adsorbate by finite differences in our DFT code, 3 runs (79 atoms): 763 to 1,329 s each on 16 vCPUs (Intel Xeon)."]}